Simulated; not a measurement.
{"formula": "Cu5AgZn6", "space_group": "Cmmm", "property": "Bader charges", "method": {"name": "r²SCAN, with Bader's analysis of the density", "program": "our DFT code", "known_error": "In our tests on over 100 crystals, our DFT code's and VASP's mean charges of an element differed by 0.01 e in the median, and by about 0.3 e at most, in perchlorates, where our DFT code's match a calculation with all the electrons."}, "notes": ["Sites are numbered by element in the order of the structure's list, and are given only where an element's atoms differ by 0.05 e or more.", "A Bader charge is not an oxidation state: in a salt it's usually smaller, and in an alloy it also counts how the atoms share the space.", "Our own script averages the atoms' charges, and gives any maximum of the density on a bond between two like atoms of a non-metal or metalloid to those atoms.", "Electrons between the atoms, as in an electride, count as an atom's unless the density has a maximum there."], "values": {"mean_charges_e": {"Cu": -0.15, "Ag": -0.34, "Zn": 0.18}, "charges_of_unlike_sites_e": {"Cu1": -0.17, "Cu2": -0.18, "Cu3": -0.12}, "mean_basin_volumes_Å3": {"Cu": 12.9, "Ag": 16.8, "Zn": 12.5}}, "structure": {"cell": {"a": 3.902, "b": 11.739, "c": 6.805}, "sites": [["Cu", "2a", 0, 0, 0], ["Cu", "4i", 0, 0.3338, 0], ["Cu", "4j", 0, 0.3286, 0.5], ["Ag", "2d", 0, 0, 0.5], ["Zn", "4l", 0, 0.5, 0.2366], ["Zn", "8n", 0, 0.1702, 0.2421]], "relaxed_in": "r²SCAN", "starting_structure": "a calculated one from the Alexandria database"}, "ground_state": {"method": "r²SCAN", "program": "our DFT code", "energy_above_hull_meV_per_atom": 30, "magnetic_order": "none"}, "notes_on_the_results": {"notes": ["The remaining notes are on the crystal's structure and ground state.", "The crystal's relaxation began in space group C2/m with 12 atoms in the primitive cell, and ended within 0.03 Å of the higher symmetry of space group Cmmm."]}, "run_times": {"this_property": ["Our DFT code, r²SCAN single point with Bader charges (12 atoms, 540 k-points): 1.7 min on 4 vCPUs (Intel Xeon)."]}}